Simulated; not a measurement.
{"formula": "Zr3Sn2Se8", "space_group": "C2/m", "property": "point defect", "of": {"defect": "Zr on Sn's site"}, "method": {"name": "HSE06 supercell at one k-point, with the atoms held where r²SCAN+rVV10 left them after a search in PBEsol, and corrected for its size", "program": "VASP 6.6.1, with our DFT code for the band gap and the permittivities, and pydefect 0.10.1 for the correction"}, "notes": ["Charges from +2 to 0 were calculated, in a supercell of 52 atoms whose images lie 10.2 Å apart. There, at one mean-value k-point, away from Γ, VASP relaxed ten defect structures with PBEsol, and then, with r²SCAN+rVV10, the best at each charge that the defect held. A relaxation stops, often at its first step in the second functional, once it is predicted to gain under 4 meV more in the first or 8 meV in the second, and that gain is counted. One that runs out of steps may have up to 50 meV left. The size correction (after Kumagai and Oba) uses a static permittivity of 35 to 97 by axis.", "Only the nearest neighbours are listed, so longer bonds may be left out.", "A shallow level's depth isn't the hybrid's own, since the model takes its mass and permittivity from the study in r²SCAN."], "caution": "Some of these results are doubtful; see the notes after them.", "structure": {"cell": {"a": 14.494, "b": 7.68, "c": 6.749, "beta": 107.25}, "sites": [["Zr", "2a", 0, 0, 0], ["Zr", "4h", 0, 0.2623, 0.5], ["Sn", "4i", 0.2513, 0, 0.8341], ["Se", "4i", 0.1093, 0, 0.3982], ["Se", "4i", 0.3835, 0, 0.5614], ["Se", "8j", 0.1119, 0.2426, 0.9013]], "relaxed_in": "r²SCAN+rVV10", "starting_structure": "a calculated one from the Alexandria database"}, "values": {"host_band_gap_eV": 0.9, "stable_charges": [2, 1, 0], "further_charges_may_be_stable": true, "transition_levels": [{"charges": "+2/+1", "above_valence_band_eV": 0.9, "below_conduction_band_eV": 0.0, "kind": "shallow donor"}, {"charges": "+1/0", "above_valence_band_eV": 0.9, "below_conduction_band_eV": 0.0, "kind": "shallow donor"}]}, "ground_state": {"method": "r²SCAN+rVV10", "program": "our DFT code", "energy_above_hull_meV_per_atom": 82, "magnetic_order": "none"}, "notes_on_the_results": {"notes": ["VASP then ran HSE06 on two of the defect's structures and on the perfect cell, with the atoms held. Those are the states that were stable in r²SCAN or might become so, with any other spin that lay lowest in PBEsol but that neither of the two could hold, and the hybrid hasn't tested any other charge. The valence-band top is the perfect cell's highest level, moved by r²SCAN's step from its k-point to the true top, and the gap of 0.9 eV is HSE06's by our DFT code. These values leave out spin–orbit coupling, which hardly changes the ground state's gap.", "As the Fermi level rises through the gap, the defect's charge goes from +2 to +1, then 0. (+2/+1) is shallow: no deeper state of its electron was found, and a hydrogen-like model with a calculated band mass of 0.4 free-electron masses binds it by under 0.01 eV. (+1/0) is shallow: no deeper state of its electron was found, and a hydrogen-like model with a calculated band mass of 0.4 free-electron masses binds it by under 0.01 eV. No negative state was found to be stable in the gap.", "Counting from the valence-band top, the study from r²SCAN+rVV10's energies, in the same gap, has (+2/+1) shallow, under 0.01 eV from the conduction-band bottom by a hydrogen-like model; (+1/0) shallow, under 0.01 eV from the conduction-band bottom by a hydrogen-like model.", "At a charge of +2, it has 6 Se at 2.70 to 2.88 Å, where Sn had 6 Se at 2.88 to 3.05 Å.", "Where Zr has a partly filled d or f shell, its levels are less sure, since its structures and spins come from semilocal functionals, and a hybrid too can misplace such a shell. No run was made at a negative charge, since the search stops where PBEsol shows no level of the defect's own for more electrons, so such a state isn't ruled out.", "The remaining notes are on the crystal's structure and ground state.", "At its size, the gap in r²SCAN+rVV10 is typically 20 to 40% too narrow, by our tests, and can be under half the real one."], "on_the_method": {"known_error": "This sort of defect wasn't checked systematically, but donors' levels deeper than 0.1 eV were 0.3 eV from measured ones on average, and anion vacancies' 0.5 eV."}}, "run_times": {"this_property": ["Our DFT code, r²SCAN single point, 2 runs (13 atoms): 13 s (30 k-points) and 20 s (120 k-points) on 4 vCPUs (Intel Xeon).", "Our DFT code, r²SCAN single point with band energies, 2 runs (13 atoms, 72 k-points): 12 s (bands at 37 k-points) and 16 s (bands at 117 k-points) on 16 vCPUs (AMD EPYC).", "Our DFT code, r²SCAN single point with band energies, 2 runs (13 atoms): 17 s (60 k-points, bands at 4 k-points) and 19 s (72 k-points, bands at 17 k-points) on 4 vCPUs.", "Our DFT code, HSE06 single point with band energies (13 atoms, 48 k-points, bands at 3 k-points): 7.1 min on 16 vCPUs (Intel Xeon).", "Our DFT code, r²SCAN DFPT Γ-point phonons, permittivity and Born charges with their ground state (13 atoms, 72 k-points, 252-point k-mesh for the density and further k-points of its own for the field's response): 5.4 min on 16 vCPUs (Intel Xeon).", "pydefect, finite-size charge corrections, 8 runs: 2 to 3 s each on 4 vCPUs, summing to 17 s.", "Its runs, timed or not, include those on the perfect crystal, and the semilocal search for the defect's structures."]}}